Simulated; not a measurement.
{"formula": "Cs2Ac2HfS6", "space_group": "C2/m", "property": "relaxed structure and formation energy", "method": {"name": "r²SCAN+rVV10", "program": "dft", "known_error": "On compounds with a large volume per atom in our tests, it missed measured formation enthalpies by 0.06 eV per atom and volumes by 1.7% on average."}, "notes": ["A learned potential took the relaxation's first steps, and DFT finished it. No distortion of lower symmetry was looked for, except any that an order of spins or orbitals brings, so the crystal may be unstable against one.", "The values with spin–orbit coupling rest on a further run, with no atom moved. All the others leave it out.", "The hull is built from a list of measured and predicted phases of these elements, in the same method. Most of those were relaxed by a learned potential and then loosely by DFT, which in a few left the potential's cell as it was.", "In our tests the cohesive energies of 22 transition metals missed by 0.4 eV per atom on average, and a compound carries its elements' errors in proportion.", "A label such as S1 counts that element's sites, in the structure's order.", "The formation energy is relative to bcc Cs, fcc Ac, hcp Hf and orthorhombic S₈.", "Our list of phases has no other structure of this formula, so none was compared.", "Actinium has no stable isotope, so this crystal is radioactive.", "The gap in r²SCAN+rVV10 is typically 20 to 30% too narrow, by our tests."], "values": {"formation_energy_eV_per_atom": -2.055, "energy_above_hull_meV_per_atom": 80, "cohesive_energy_eV_per_atom": 5.18, "band_gap_eV": 2.71, "gap_is_direct": false, "least_direct_gap_eV": 2.73, "density_g_per_cm3": 4.88, "volume_Å3_per_atom": 33.76, "magnetic_order": "none", "formation_energy_with_spin_orbit_eV_per_atom": -2.053, "band_gap_with_spin_orbit_eV": 2.68, "least_direct_gap_with_spin_orbit_eV": 2.72, "dimensions_of_bonding": 3, "is_polar": false, "nearest_neighbours_Å": {"Hf–S": 2.58, "Ac–S": 2.96, "Cs–S": 3.47}, "neighbours": {"Cs": "6 S (2 at 3.47, 2 at 3.49 and 2 at 3.68 Å)", "Ac": "6 S (2 at 2.96 and 4 at 2.98 Å) [AcS₆ octahedron, angles 75 to 99°]", "Hf": "6 S (2 at 2.58 and 4 at 2.60 Å) [HfS₆ octahedron]", "S1": "1 Hf at 2.58 Å, 2 Ac at 2.98 Å and 2 Cs at 3.47 Å", "S2": "1 Hf at 2.60 Å, 2 Ac at 2.96 and 2.98 Å and 2 Cs at 3.49 and 3.68 Å"}, "lowest_mixture_of_other_formulas": [{"formula": "Cs2HfS3", "space_group": "Cmcm", "share_of_atoms": 0.545, "formation_energy_eV_per_atom": -1.783, "structure_is_by_analogy": true}, {"formula": "Ac2S3", "space_group": "Pnma", "share_of_atoms": 0.455, "formation_energy_eV_per_atom": -2.557, "structure_is_by_analogy": true}], "energy_above_that_mixture_meV_per_atom": 80}, "structure": {"cell": {"a": 7.339, "b": 12.474, "c": 8.485, "beta": 106.99}, "sites": [["Cs", "4g", 0, 0.1724, 0], ["Ac", "4h", 0, 0.3344, 0.5], ["Hf", "2c", 0, 0, 0.5], ["S", "4i", 0.2266, 0, 0.318], ["S", "8j", 0.2092, 0.1477, 0.6818]], "relaxed_in": "r²SCAN+rVV10", "before_relaxation": {"source": "a calculated one from the Alexandria database", "space_group": "C2/m", "cell": {"a": 7.387, "b": 12.559, "c": 8.589, "beta": 106.49}, "sites": [["Cs", "4g", 0, 0.1695, 0], ["Ac", "4h", 0, 0.3344, 0.5], ["Hf", "2c", 0, 0, 0.5], ["S", "4i", 0.2292, 0, 0.321], ["S", "8j", 0.2067, 0.1482, 0.6783]]}}, "notes_on_the_results": {"notes": ["Through its 6 S, Ac shares edges with 3 Ac and 3 Hf. Through its 6 S, Hf shares edges with 6 Ac. That count leaves out Cs.", "No moments survive from a start with parallel spins.", "The band gap is indirect, from Γ to the zone-boundary point k = (0, 1, 0). The least direct gap lies at the zone-boundary point k = (0, 1, 0). Here k is in the reciprocal axes of the conventional cell."]}, "run_times": {"relaxation_and_ground_state": ["The learned potential PET-MAD, first guess at the structure, which DFT may not use (11 atoms): 12 s on 4 vCPUs (Intel Xeon).", "r²SCAN+rVV10 single point, 2 runs (11 atoms): 49 s (3×3×3 k-mesh) and 2.1 min (24 k-points, spin-polarised) on 4 vCPUs (Intel Xeon).", "r²SCAN+rVV10 single point (11 atoms, 100 k-points): 19 s on 16 vCPUs (Intel Xeon).", "r²SCAN+rVV10 relaxation (11 atoms, 24 k-points, 8 steps): 2.7 min on 16 vCPUs (Intel Xeon).", "r²SCAN+rVV10 single point with band energies (11 atoms, 24 k-points, bands at 77 k-points): 32 s on 16 vCPUs (Intel Xeon).", "r²SCAN+rVV10 single point with band energies (11 atoms, 24 k-points, bands at 10 k-points): 56 s on 4 vCPUs (Intel Xeon).", "r²SCAN+rVV10+SOC single point with band energies (11 atoms, 3×3×3 k-mesh, bands at 9 k-points): 52 s on 16 vCPUs (Intel Xeon).", "Together these used 87 vCPU-minutes."]}}